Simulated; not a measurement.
{"formula": "MgZrNiZn", "space_group": "F-43m", "property": "Bader charges", "method": {"name": "r²SCAN, with Bader's analysis of the density", "program": "our DFT code", "known_error": "In our tests on over 100 crystals, our DFT code's and VASP's mean charges of an element differed by 0.01 e in the median, and by about 0.3 e at most, in perchlorates, where our DFT code's match a calculation with all the electrons."}, "notes": ["A Bader charge is not an oxidation state: in a salt it's usually smaller, and in an alloy it also counts how the atoms share the space.", "Our own script averages the atoms' charges, and gives any maximum of the density on a bond between two like atoms of a non-metal or metalloid to those atoms.", "Electrons between the atoms, as in an electride, count as an atom's unless the density has a maximum there."], "values": {"mean_charges_e": {"Mg": 1.56, "Zr": 1.28, "Ni": -1.67, "Zn": -1.17}, "mean_basin_volumes_Å3": {"Mg": 5.6, "Zr": 15.6, "Ni": 22.2, "Zn": 20.8}}, "structure": {"cell": {"a": 6.355}, "sites": [["Mg", "4a", 0, 0, 0], ["Zr", "4b", 0.5, 0.5, 0.5], ["Ni", "4c", 0.25, 0.25, 0.25], ["Zn", "4d", 0.75, 0.75, 0.75]], "relaxed_in": "r²SCAN", "starting_structure": "a calculated one from the Open Quantum Materials Database"}, "ground_state": {"method": "r²SCAN", "program": "our DFT code", "energy_above_hull_meV_per_atom": 47, "magnetic_order": "none"}, "run_times": {"this_property": ["Our DFT code, r²SCAN single point with Bader charges (4 atoms, 15×15×15 k-mesh): 15 s on 4 vCPUs (AMD EPYC)."]}}